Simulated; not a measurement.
{"formula": "TmCu3Fe4O12", "space_group": "Im-3", "property": "magnetic ground state among collinear orders", "method": {"name": "r²SCAN+U (U = 2.5 eV on Fe)", "program": "our DFT code", "known_error": "On oxides and halides with a U in our tests, it told rightly whether a magnet has a net moment or is an antiferromagnet in 158 of 184, missed measured ordered moments by 0.3 μB on average, and gave an order to 10 of 11 that really have none. Its competing phases and elements may have used one too. Put on one zero, their energies agreed within 0.13 meV per atom in nine of ten, but about one magnetic run in fifty ended in another state."}, "notes": ["The moments are spins alone, and a site's is that within a sphere whose radius is about 0.4 of its atom's shortest bond.", "The measured crystal that matches it was made under high pressure, and may be only metastable at normal pressure.", "Tm is calculated as trivalent, with its 4f electrons held in the core, so their moment and levels are left out. Its PAW file is pslibrary's, regenerated with an added f projector that was set by agreement with VASP.", "r²SCAN binds monovalent Cu in oxides too weakly against divalent Cu and the metal, by about 0.1 eV for each Cu atom in our test against measurement. So it makes Cu₂O unstable against CuO and Cu, though the real one is stable. Tm's empty 4f level may really lie below the conduction band, and narrow the gap.", "In our tests on oxides, the gap in r²SCAN with a U missed measured ones by 0.5 eV on average, and was about as often too wide as too narrow."], "caution": "Some of these results are doubtful; see the notes after them.", "values": {"magnetic_order_without_4f_moments": "antiferromagnetic", "kind_of_order_is_decided_in_this_method": true, "net_moment_without_4f_moments_μB_per_formula_unit": 0.0, "site_moments_without_4f_moments_μB": {"Fe": [3.9, -3.9]}, "list_of_orders": [{"order": "the ground state's order (spins opposed in all of the Fe–Fe pairs at 3.68 Å and none at 5.20 Å)", "energy_meV_per_magnetic_atom": -199}, {"order": "spins opposed in 2/3 of the Fe–Fe pairs at 3.68 Å and 2/3 at 5.20 Å", "energy_meV_per_magnetic_atom": -139}, {"order": "spins opposed in 1/3 of the Fe–Fe pairs at 3.68 Å and half at 5.20 Å", "energy_meV_per_magnetic_atom": -71}, {"order": "spins opposed in 1/3 of the Fe–Fe pairs at 3.68 Å and 2/3 at 5.20 Å", "energy_meV_per_magnetic_atom": -70}, {"order": "parallel spins", "energy_meV_per_magnetic_atom": 0}]}, "structure": {"cell": {"a": 7.348}, "sites": [["Tm", "2a", 0, 0, 0], ["Cu", "6b", 0, 0.5, 0.5], ["Fe", "8c", 0.25, 0.25, 0.25], ["O", "24g", 0, 0.1641, 0.3071]], "relaxed_in": "r²SCAN+U (U = 2.5 eV on Fe)", "starting_structure": "a measured one from the Crystallography Open Database"}, "ground_state": {"method": "r²SCAN+U", "program": "our DFT code", "energy_above_hull_meV_per_atom": 39}, "notes_on_the_results": {"notes": ["By their coarse meshes of k-points, the list's energies can be several meV off.", "Spins are opposed in all of the Fe–Fe pairs at 3.67 Å and in none at 5.20 Å. The spins form alternating (111) layers, 2.1 Å apart.", "This is the lowest state found from nine collinear starts. The list's distances and energies, per Fe, are from rougher runs with fewer k-points, on the structure relaxed from parallel spins. With the two compared states relaxed and with the full k-points, this state lies 202 meV per Fe below parallel spins. The list leaves out the state without moments, which lies at +1876. In the list, the states at −70 and 0 are metals."]}}